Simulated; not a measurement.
{"formula": "Tl2CdSnBr6", "space_group": "R3", "property": "relaxed structure and formation energy", "method": {"name": "r²SCAN+rVV10", "program": "our DFT code"}, "notes": ["A learned potential took the relaxation's first steps, and DFT finished it. No distortion of lower symmetry was looked for, except any that an order of spins or orbitals brings, so the crystal may be unstable against one.", "The values with spin–orbit coupling rest on a further run, with no atom moved. All the others leave it out. In our tests on six compounds, our DFT code and VASP differed by 0.01 eV per atom on average in the coupling's effect on the formation energy.", "The hull is built from a list of measured and predicted phases of these elements, in the same method. Most of those were relaxed by a learned potential and then loosely by DFT, which in a few left the potential's cell as it was.", "Without spin–orbit coupling, which lowers free atoms of Tl, Pb, Bi and Po, the cohesive energy is too high.", "A label such as Tl1 counts that element's sites, in the structure's order.", "Our list of phases has no other structure of this formula, so none was compared.", "Without spin–orbit coupling, the gap in r²SCAN+rVV10 of a halide of Tl or Pb is typically about 10% too narrow."], "structure": {"cell": {"a": 7.866, "c": 18.792}, "sites": [["Tl", "3a", 0, 0, 0], ["Tl", "3a", 0, 0, 0.4986], ["Cd", "3a", 0, 0, 0.7261], ["Sn", "3a", 0, 0, 0.2266], ["Br", "9b", 0.0045, 0.417, 0.4688], ["Br", "9b", 0.0899, 0.7352, 0.3044]], "relaxed_in": "r²SCAN+rVV10", "before_relaxation": {"source": "a calculated one from the Alexandria database", "space_group": "R3", "cell": {"a": 7.922, "c": 19.84}, "sites": [["Tl", "3a", 0, 0, 0], ["Tl", "3a", 0, 0, 0.4984], ["Cd", "3a", 0, 0, 0.7165], ["Sn", "3a", 0, 0, 0.2169], ["Br", "9b", 0.0011, 0.4152, 0.4561], ["Br", "9b", 0.0914, 0.7396, 0.294]]}}, "values": {"formation_energy_eV_per_atom": -0.908, "energy_above_hull_meV_per_atom": 58, "cohesive_energy_eV_per_atom": 2.75, "band_gap_eV": 2.0, "gap_is_direct": false, "least_direct_gap_eV": 2.5, "density_g_per_cm3": 5.54, "volume_Å3_per_atom": 33.56, "magnetic_order": "none", "formation_energy_with_spin_orbit_eV_per_atom": -0.867, "band_gap_with_spin_orbit_eV": 1.97, "least_direct_gap_with_spin_orbit_eV": 2.45, "dimensions_of_bonding": 3, "is_polar": true, "nearest_neighbours_Å": {"Cd–Br": 2.74, "Sn–Br": 2.91, "Tl–Br": 3.29}, "neighbours": {"Tl1": "6 Br (3 at 3.29 and 3 at 3.50 Å)", "Tl2": "6 Br (3 at 3.31 and 3 at 3.44 Å)", "Cd": "6 Br (3 at 2.74 and 3 at 2.78 Å) [CdBr₆ octahedron, angles 87 to 95°]", "Sn": "6 Br (3 at 2.91 and 3 at 2.95 Å) [SnBr₆ octahedron, angles 86 to 97°]", "Br1": "1 Cd at 2.74 Å, 1 Sn at 2.95 Å (Cd–Br–Sn 152°) and 2 Tl at 3.31 and 3.50 Å", "Br2": "1 Cd at 2.78 Å, 1 Sn at 2.91 Å (Cd–Br–Sn 151°) and 2 Tl at 3.29 and 3.44 Å"}, "lowest_mixture_of_other_formulas": [{"formula": "TlCdBr3", "space_group": "Pnma", "share_of_atoms": 0.5, "formation_energy_eV_per_atom": -1.033, "structure_is_from": "the Materials Project"}, {"formula": "TlSn2Br5", "space_group": "I4/mcm", "share_of_atoms": 0.32, "formation_energy_eV_per_atom": -0.884, "structure_is_from": "the Materials Project"}, {"formula": "Tl3SnBr5", "space_group": "P2_12_12_1", "share_of_atoms": 0.18, "formation_energy_eV_per_atom": -0.927, "structure_is_by_analogy": true}], "energy_above_that_mixture_meV_per_atom": 58}, "notes_on_the_results": {"notes": ["Through its 6 Br, Tl1 shares a face with 1 Sn, edges with 3 Cd, and corners with 6 Tl (Tl–Br–Tl 108 to 110°) and 3 Sn. Through its 6 Br, Tl2 shares a face with 1 Cd, edges with 3 Sn, and corners with 6 Tl (Tl–Br–Tl 108 to 110°) and 3 Cd. Through its 6 Br, Cd shares a face with 1 Tl, edges with 3 Tl, and corners with 3 Tl and 6 Sn. Through its 6 Br, Sn shares a face with 1 Tl, edges with 3 Tl, and corners with 3 Tl and 6 Cd.", "The formation energy is relative to hcp Tl, hcp Cd, grey Sn and solid Br₂.", "No moments survive from a start with parallel spins.", "The band gap is indirect, from the zone-boundary point k = (0, 0.5, 1) to the zone-boundary point k = (0.5, 0, 0.5). The least direct gap lies at the zone-boundary point k = (0.5, 0, 0.5). Here k is in the reciprocal axes of the conventional cell."], "on_the_method": {"known_error": "On compounds with a large volume per atom in our tests, it missed measured formation enthalpies by 0.06 eV per atom and volumes by 1.7% on average. Its competing phases and elements may have used any of our builds. Put on one zero, their energies agreed within 0.13 meV per atom in nine of ten, but about one magnetic run in fifty ended in another state."}}, "run_times": {"relaxation_and_ground_state": ["The learned potential PET-MAD, first guess at the structure, which DFT may not use (10 atoms): 13 s on 4 vCPUs (AMD EPYC).", "Our DFT code, r²SCAN+rVV10 single point, 2 runs (10 atoms, 3×3×3 k-mesh): 10 s and 17 s (spin-polarised) on 4 vCPUs (Intel Xeon).", "Our DFT code, r²SCAN+rVV10 relaxation (10 atoms, 3×3×3 k-mesh, 8 steps): 13 s on 4 vCPUs (AMD EPYC).", "Our DFT code, r²SCAN+rVV10 relaxation (10 atoms, 5×5×5 k-mesh, 2 steps): 5 s on 16 vCPUs (AMD EPYC).", "Our DFT code, r²SCAN+rVV10 single point with band energies, 2 runs (10 atoms, 3×3×3 k-mesh): 4 s (bands at 45 k-points) and 17 s (bands at 48 k-points) on 16 vCPUs.", "Our DFT code, r²SCAN+rVV10+SOC single point with band energies (10 atoms, 3×3×3 k-mesh, bands at 9 k-points): 7 s on 16 vCPUs (AMD EPYC).", "Together these used 12 vCPU-minutes."]}}